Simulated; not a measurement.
{"formula": "Gd2SiO5", "space_group": "C2/c", "property": "lattice thermal conductivity", "of": {"temperature_K": 300}, "method": {"name": "the phonons' Boltzmann equation with three-phonon, four-phonon and isotope scattering but none by spins, and wave-like tunnelling between branches, on forces from r²SCAN", "program": "The DFT code, phono3py 4.13 and FourPhonon 1.3, with our own scripts for the force constants", "known_error": "In our test of r²SCAN near 300 K on 44 crystals that are bonded in three dimensions, it lay typically 13% above single crystals' measured values and 50% above polycrystals', and one in ten was off by a factor of 2. None of those was a metal or a magnet, or held hydrogen."}, "notes": ["The crystal is taken as perfectly ordered, and any mixing of its elements on one kind of site, as in a solid solution, would usually lower the conductivity, and greatly if their masses differ widely.", "The conductivity is a mean over directions, for the perfect lattice as it is at 0 K, whether or not that survives to this temperature.", "The force constants were fitted to the forces in 70 randomly displaced supercells, with Born charges found by perturbation theory with PBEsol, on the crystal as relaxed in that.", "The forces are those of the antiferromagnetic state that was calculated, at 0 K. Heat that the spins carry is left out, and so is their scattering of phonons. That scattering would lower the lattice's part, above all where the spins are disordered. In our test at 300 K, MnF₂, MnO and MnTe, and NiO and Fe₂O₃ with a U, came out at 0.7 to 1.4 times their measured conductivities, but Cr₂O₃ at 3.4 times.", "The strongest bonds set the cubic forces' share, which says little of a loosely held atom.", "The carriers' medians are weighted by the heat that each mode carries, and that of the free path needn't be the product of the other two. These medians follow whichever modes still carry the heat, so more scattering can raise them.", "Branches are counted from the lowest at each wavevector.", "The phonons' mesh has 210 wavevectors, and a listed mode's share of the heat is that of all its equivalent wavevectors together. The modes nearest Γ also stand for the longer waves that the mesh misses, so their shares, and those of the lowest frequencies, depend on the mesh.", "Tunnelling between branches is in the conductivity, and is left out of the shares of the heat and of the medians.", "The grains' walls are taken to scatter every phonon. The values by axis within one grain have the bulk crystal's tunnelling.", "An element's sites are numbered in the order in which the structure lists them.", "The heat capacity and the diffusivity too are the vibrations' alone.", "Wavevectors q are in the reciprocal axes of the conventional cell.", "The remaining notes are on the crystal's structure and ground state.", "The gap in r²SCAN is typically 20 to 30% too narrow, by our tests.", "r²SCAN can choose the wrong magnetic order, or give one to a crystal that really has none."], "values": {"conductivity_W_per_m_K": 3.1, "conductivity_by_axis_W_per_m_K": {"a": 3.1, "b": 3.1, "c": 3.2}, "principal_conductivities_W_per_m_K": [2.9, 3.1, 3.2], "isotopically_pure_conductivity_W_per_m_K": 3.1, "conductivity_in_100_nm_grains_W_per_m_K": 2.2, "conductivity_by_axis_within_one_100_nm_grain_W_per_m_K": {"a": 2.0, "b": 2.3, "c": 2.2}, "frequency_below_which_heat_is_carried_in_100_nm_grains_cm-1": {"50%": 55, "90%": 188}, "percent_of_heat_by_the_lowest_three_branches_in_100_nm_grains": 55, "lattice_thermal_diffusivity_mm2_per_s": 1.4, "isochoric_heat_capacity_MJ_per_m3_K": 2.2, "heat_carriers": {"median_free_path_nm": 31, "median_speed_km_per_s": 2.5, "median_lifetime_ps": 11, "percent_of_heat_capacity_that_carries_half_the_heat": 0.59}, "frequency_below_which_heat_is_carried_cm-1": {"50%": 45, "90%": 141}, "percent_of_heat_by_frequency_cm-1": {"0 to 50": 59, "50 to 100": 26, "100 to 150": 7, "150 to 200": 3, "200 to 250": 1, "250 to 300": 1, "over 300": 5}, "percent_of_heat_by_branch": {"1": 27, "2": 28, "3": 11, "4": 7, "5": 3, "6": 2, "7 to 96": 22}, "modes_that_carry_the_most_heat": [{"branch": 2, "at": "q = (0, 0, 1/5)", "equivalent_wavevectors": 2, "frequency_cm-1": 23, "speed_km_per_s": 3.5, "lifetime_ps": 57, "percent_of_heat": 4.2}, {"branch": 1, "at": "q = (0, 1/7, 1/5)", "equivalent_wavevectors": 4, "frequency_cm-1": 28, "speed_km_per_s": 3.2, "lifetime_ps": 39, "percent_of_heat": 4.1}, {"branch": 2, "at": "q = (1/3, 0, −1/5)", "equivalent_wavevectors": 2, "frequency_cm-1": 23, "speed_km_per_s": 2.9, "lifetime_ps": 72, "percent_of_heat": 4.0}, {"branch": 2, "at": "q = (0, 1/7, 0)", "equivalent_wavevectors": 2, "frequency_cm-1": 21, "speed_km_per_s": 2.9, "lifetime_ps": 70, "percent_of_heat": 3.4}, {"branch": 1, "at": "q = (1/3, 0, 0)", "equivalent_wavevectors": 2, "frequency_cm-1": 26, "speed_km_per_s": 2.7, "lifetime_ps": 56, "percent_of_heat": 2.7}, {"branch": 2, "at": "q = (1/3, 0, 0)", "equivalent_wavevectors": 2, "frequency_cm-1": 29, "speed_km_per_s": 3.5, "lifetime_ps": 30, "percent_of_heat": 2.3}, {"branch": 4, "at": "q = (1/3, 0, −1/5)", "equivalent_wavevectors": 2, "frequency_cm-1": 45, "speed_km_per_s": 4.7, "lifetime_ps": 16, "percent_of_heat": 2.2}, {"branch": 1, "at": "q = (1/3, 1/7, −1/5)", "equivalent_wavevectors": 4, "frequency_cm-1": 29, "speed_km_per_s": 2.7, "lifetime_ps": 27, "percent_of_heat": 2.1}], "heat_capacity_weighted_anharmonic_linewidth_percent_of_frequency": 2.0, "cubic_forces_at_classical_thermal_displacements_percent_of_harmonic": 14, "four_phonon_percent_of_heat_carrying_phonons_scattering": 10, "tunnelling_percent_of_conductivity": 12}, "measured": ["Measured on Gd2SiO5 (monoclinic P, P21/c): thermal conductivity 3 W/(m K) (single crystal).", "Measured on Gd2SiO5 (monoclinic, P21/c): thermal conductivity 4.5 W/(m K) (single crystal, 303 K, undoped)."], "structure": {"cell": {"a": 14.57, "b": 6.811, "c": 10.578, "beta": 122.15}, "sites": [["Gd", "8f", 0.0369, 0.246, 0.4641], ["Gd", "8f", 0.1422, 0.1253, 0.8338], ["Si", "8f", 0.1806, 0.4102, 0.3089], ["O", "8f", 0.0181, 0.0947, 0.8978], ["O", "8f", 0.0909, 0.4966, 0.6465], ["O", "8f", 0.1186, 0.2138, 0.3174], ["O", "8f", 0.1987, 0.4367, 0.9388], ["O", "8f", 0.2049, 0.1433, 0.6729]], "relaxed_in": "r²SCAN", "starting_structure": "a calculated one from the Open Quantum Materials Database"}, "ground_state": {"method": "r²SCAN", "program": "dft", "energy_above_hull_meV_per_atom": 0, "magnetic_order": "antiferromagnetic"}, "notes_on_the_results": {"notes": ["The direction of the lowest principal value lies 15° from the normal to b and c.", "The conductivity would be 11% higher without four-phonon scattering, and unchanged in the relaxation-time approximation.", "Our own correction for the longest sound waves, which phono3py's mesh samples poorly, gives 16% of the conductivity.", "Tunnelling isn't calculated again for the mean values without four-phonon scattering, with one isotope of each element and in grains, but is held at 0.38 W/(m K).", "By the fitted force constants, the lowest optical mode at Γ is 40 cm⁻¹, with 74% of its kinetic energy on Gd (56% on Gd2 and 18% on Gd1) and 23% on O (14% on O4); and the lowest mode of the waves that double the cell, at q = (1, 0, 1/2), is 36 cm⁻¹, with 78% of its kinetic energy on Gd (57% on Gd2 and 21% on Gd1) and 18% on O. Under 40 cm⁻¹ the fit can be off by tens of cm⁻¹, and can hide a weak instability.", "A separate calculation of its harmonic spectrum, by frozen waves, found no imaginary mode at its own wavevectors."]}, "run_times": {"this_property": ["Drawing of randomly displaced supercells: 4 s on 4 vCPUs (Intel Xeon).", "r²SCAN single point, 74 runs (spin-polarised): from 21 s (96 atoms, 2 k-points) to 4.7 min (160 atoms, 6 k-points) on 16 vCPUs (AMD EPYC), summing to 84 min.", "PBEsol single point (32 atoms, 24 k-points, spin-polarised): 46 s on 4 vCPUs (AMD EPYC).", "PBEsol single point (32 atoms, 100 k-points, spin-polarised): 49 s on 16 vCPUs (AMD EPYC).", "PBEsol relaxation (32 atoms, 24 k-points, spin-polarised, 6 steps): 27 s on 16 vCPUs (AMD EPYC).", "PBEsol single point with band energies, 2 runs (32 atoms, 100 k-points, spin-polarised): 57 s (bands at 11 k-points) and 1.8 min (bands at 65 k-points) on 16 vCPUs (AMD EPYC).", "PBEsol DFPT permittivity and Born charges with their ground state (32 atoms, 30 k-points, spin-polarised): 12 min on 16 vCPUs (AMD EPYC).", "phono3py and FourPhonon, phonon Boltzmann transport with three-phonon scattering and randomly sampled four-phonon processes, after a fit of force constants to given forces (32 atoms, 210 three-phonon q-points): 11 min on 16 vCPUs (Intel Xeon).", "Together these used 30 vCPU-hours."]}}